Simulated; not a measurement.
{"material": "RhTe on c-BN(110)", "family": "contacts to nitride semiconductors", "design": {"semiconductor": "c-BN", "face": "(110)", "contact": "RhTe"}, "name": "RhTe on c-BN(110)", "semiconductor": "c-BN", "semiconductor_face": "(110)", "contact": "RhTe", "contact_structure": "relaxed from COD 4124647", "contact_space_group": "P6_3/mmc", "spin": "none, so any magnetic order is left out", "terminating_element": null, "segregated_element": null, "method": "Periodic cells of alternating semiconductor and contact, each with two interfaces and its own orientation of the contact, which takes the strain. The learned potential PET-MAD chose each cell's endings and arrangement. Our DFT code then relaxed all but the semiconductor's middle in r²SCAN (PAW, 480 eV). A barrier joins r²SCAN's Fermi level to the bulk's HSE06 band edges through the electrostatic potential in that middle, with spin–orbit coupling in the valence edge. It and the interface energy are means of the cell's two interfaces. The interface energy is against the bulk semiconductor and the strained contact, whose strain energy is the learned potential's, at the chemical potentials given, which are in the middle of any range that is left free, and against the pure element for any added atoms. That with no reservoir has each cell at the potentials that favour it least, of those that the two crystals allow. A relaxation has settled once its forces are under 0.12 eV/Å and the next step promises under 0.03 eV, or once they are under 0.35 eV/Å and two steps have gained under 0.03 eV.", "check_against_measurements": {"summary": "This method failed its comparison with measurements on such contacts. Against published electron barriers of 13 contacts on GaN and AlN, it was 1.16 eV off (root mean square), though studies of n-type and p-type layers differ by more than that among themselves. Within one study, the difference between two contacts was 1.00 eV off, which is worse than the 0.42 eV of predicting none. AlGaN₂, BN, most compounds and interface energies are unchecked. That comparison came before the search was made to favour stoichiometric faces, and a rerun of most of its cases was still worse than predicting none. The calculated gaps of GaN and AlN are 3.15 and 5.61 eV, against a measured 3.43 (Liu et al., MRS Proceedings) and 6.02 (Physical Review B 82, 075208, 2010). So these values are this method's, and aren't known to be a real contact's.", "properties": {}}, "notes": ["with one cell, the barrier is that of the arrangement found, and another search could give a different one", "every interface is clean and at 0 K; the search lets the outer 3 to 4 Å of each crystal mix, which for a reactive metal can take up most or all of the contact, as that may be only 11 Å thick", "the search is short and can miss the lowest arrangement, and the barriers have no image lowering or band bending", "the k-mesh is shifted to leave out the zone's centre, so states at a band's very edge aren't sampled; a negative barrier means that the Fermi level lies in the band, and its size is rough", "VASP supplied the band edges' small steps from the k-mesh to the true extrema, and the spin–orbit shift", "in choosing the cells, any more or less N than a stoichiometric face has was priced at whichever end of the semiconductor's range of chemical potentials favours it least"], "electron_barrier_eV": 2.74, "hole_barrier_eV": 3.04, "hse06_band_gap_eV": 5.78, "interface_energy_J_per_m2": 2.82, "interface_energy_with_no_reservoir_J_per_m2": 3.02, "values_are": "means over the cells", "cells_without_a_result": 0, "barrier_standard_error_eV": 0.27, "barrier_standard_error_is": "from the 0.27 eV by which such a contact's cells usually scatter", "chemical_potentials_against_the_elements_eV": {"B": -1.32, "N": -1.32, "Rh": -0.34, "Te": -0.34}, "cells": [{"contact_face": "(0001)", "contact_strains_percent": [3.7, -4.7], "area_angstrom2": 55.4, "formula": "B96N96Rh20Te24", "electron_barrier_eV": 2.74, "hole_barrier_eV": 3.04, "interface_energy_J_per_m2": 2.82, "k_mesh": [4, 4, 1], "largest_force_eV_per_angstrom": 0.238, "relaxation_settled": true, "thickest_mixed_layer_angstrom": 0.0, "contact_atoms": 44, "contact_atoms_over_3.6_angstrom_from_the_semiconductors": 38, "structure_from_the_learned_potential": {"lattice_angstrom": [[0.0, 7.227, 0.0], [-7.665, 0.0, 0.0], [-1.033, -2.971, 39.342]], "species": ["Te", "Te", "Te", "Te", "Rh", "Rh", "Rh", "Rh", "Te", "Te", "Te", "Te", "N", "N", "N", "N", "N", "N", "B", "B", "B", "B", "B", "B", "B", "B", "B", "B", "N", "B", "B", "N", "N", "N", "N", "N", "N", "N", "N", "N", "N", "N", "B", "B", "B", "B", "B", "B", "B", "B", "B", "B", "B", "B", "N", "N", "N", "N", "N", "N", "B", "N", "B", "B", "N", "N", "N", "N", "B", "B", "N", "B", "N", "N", "N", "N", "N", "N", "B", "B", "B", "B", "B", "B", "N", "N", "N", "N", "N", "N", "B", "B", "B", "B", "B", "B", "N", "N", "N", "N", "N", "N", "B", "B", "B", "B", "B", "B", "N", "N", "N", "N", "N", "N", "B", "B", "B", "B", "B", "B", "N", "N", "N", "N", "N", "N", "B", "B", "B", "B", "B", "B", "N", "N", "N", "N", "N", "N", "B", "B", "B", "B", "B", "B", "N", "N", "N", "N", "N", "B", "N", "B", "B", "B", "B", "B", "N", "N", "N", "N", "N", "N", "B", "B", "B", "B", "B", "B", "B", "B", "B", "B", "B", "B", "N", "N", "N", "N", "N", "N", "N", "N", "N", "N", "N", "B", "B", "B", "B", "N", "B", "B", "B", "B", "B", "B", "B", "B", "N", "N", "N", "N", "N", "N", "Te", "Te", "Te", "Te", "Rh", "Rh", "Rh", "Rh", "Te", "Te", "Te", "Te", "Rh", "Rh", "Rh", "Rh", "Te", "Te", "Te", "Te", "Rh", "Rh", "Rh", "Rh", "Te", "Te", "Te", "Te", "Rh", "Rh", "Rh", "Rh"], "cartesian_positions_angstrom": [[-0.269, 2.009, -15.359], [-2.193, 5.622, -15.359], [-4.109, 2.003, -15.354], [-6.016, 5.616, -15.354], [-2.195, 3.271, -13.923], [-0.274, 6.885, -13.924], [-4.11, 6.884, -13.9], [-6.024, 3.27, -13.901], [-0.288, 4.539, -12.581], [-2.178, 0.925, -12.578], [-4.098, 4.53, -12.56], [-6.035, 0.917, -12.561], [-5.117, 6.248, -9.565], [-2.561, 2.645, -9.572], [-5.108, 2.638, -9.566], [-2.555, 6.249, -9.57], [-0.004, 2.633, -9.569], [-7.669, 6.261, -9.566], [-3.836, 5.589, -9.351], [-6.388, 1.974, -9.356], [-1.286, 1.984, -9.342], [-1.278, 5.596, -9.341], [-6.396, 5.598, -9.34], [-3.833, 1.982, -9.342], [-5.114, -0.015, -8.329], [-2.557, 3.603, -8.332], [-5.116, 3.604, -8.33], [-2.558, -0.014, -8.332], [-3.837, 0.865, -8.325], [-0.001, 3.599, -8.331], [-0.003, -0.004, -8.33], [-3.836, 4.479, -8.325], [-1.277, 4.478, -8.327], [-1.285, 0.868, -8.323], [-6.387, 0.869, -8.328], [-6.394, 4.484, -8.324], [-0.003, 6.316, -7.022], [-0.005, 2.7, -7.017], [-5.11, 6.311, -7.015], [-2.556, 2.708, -7.016], [-5.108, 2.702, -7.018], [-2.556, 6.316, -7.017], [-1.277, 5.415, -6.994], [-3.83, 5.414, -6.993], [-3.829, 1.804, -6.989], [-6.387, 1.805, -6.995], [-1.283, 1.805, -6.99], [-6.391, 5.416, -6.988], [0.005, -0.006, -5.743], [-5.11, 3.607, -5.741], [-2.554, -0.004, -5.739], [0.003, 3.612, -5.744], [-5.11, -0.005, -5.739], [-2.554, 3.612, -5.737], [-1.276, 4.511, -5.745], [-3.836, 4.51, -5.744], [-6.386, 0.9, -5.744], [-1.275, 0.896, -5.743], [-6.385, 4.51, -5.742], [-3.833, 0.897, -5.741], [-1.277, 5.417, -4.465], [-5.108, 2.705, -4.47], [-3.831, 5.417, -4.464], [-6.386, 1.807, -4.465], [-2.554, 6.317, -4.469], [-0.001, 6.318, -4.47], [-7.664, 2.707, -4.473], [-5.112, 6.316, -4.467], [-1.276, 1.808, -4.464], [-6.388, 5.418, -4.464], [-2.556, 2.704, -4.468], [-3.832, 1.805, -4.462], [-1.278, 4.517, -3.194], [-1.278, 0.903, -3.194], [-6.387, 4.517, -3.194], [-6.387, 0.903, -3.194], [-3.832, 4.517, -3.194], [-3.832, 0.903, -3.194], [0.0, 0.0, -3.194], [0.0, 3.613, -3.194], [-5.11, 0.0, -3.194], [-5.11, 3.613, -3.194], [-2.555, 0.0, -3.194], [-2.555, 3.613, -3.194], [0.0, 6.323, -1.916], [0.0, 2.71, -1.916], [-5.11, 6.323, -1.916], [-5.11, 2.71, -1.916], [-2.555, 6.323, -1.916], [-2.555, 2.71, -1.916], [-6.387, 1.807, -1.916], [-6.387, 5.42, -1.916], [-3.832, 1.807, -1.916], [-3.832, 5.42, -1.916], [-1.278, 1.807, -1.916], [-1.278, 5.42, -1.916], [-6.387, 0.903, -0.639], [-6.387, 4.517, -0.639], [-3.832, 0.903, -0.639], [-3.832, 4.517, -0.639], [-1.278, 0.903, -0.639], [-1.278, 4.517, -0.639], [-5.11, 3.613, -0.639], [-5.11, 7.227, -0.639], [-2.555, 3.613, -0.639], [-2.555, 7.227, -0.639], [0.0, 3.613, -0.639], [0.0, 7.227, -0.639], [-5.11, 2.71, 0.639], [-5.11, 6.323, 0.639], [-2.555, 2.71, 0.639], [-2.555, 6.323, 0.639], [-7.665, 2.71, 0.639], [-7.665, 6.323, 0.639], [-3.832, 5.42, 0.639], [-3.832, 1.807, 0.639], [-1.278, 5.42, 0.639], [-1.278, 1.807, 0.639], [-6.387, 5.42, 0.639], [-6.387, 1.807, 0.639], [-3.832, 4.517, 1.916], [-3.832, 0.903, 1.916], [-1.278, 4.517, 1.916], [-1.278, 0.903, 1.916], [-6.387, 4.517, 1.916], [-6.387, 0.903, 1.916], [-2.555, 0.0, 1.916], [-2.555, 3.613, 1.916], [0.0, 0.0, 1.916], [0.0, 3.613, 1.916], [-5.11, 0.0, 1.916], [-5.11, 3.613, 1.916], [-2.555, 6.323, 3.194], [-2.555, 2.71, 3.194], [0.0, 6.323, 3.194], [0.0, 2.71, 3.194], [-5.11, 6.323, 3.194], [-5.11, 2.71, 3.194], [-1.278, 1.807, 3.194], [-1.278, 5.42, 3.194], [-6.387, 1.807, 3.194], [-6.387, 5.42, 3.194], [-3.832, 1.807, 3.194], [-3.832, 5.42, 3.194], [-6.391, 0.902, 4.472], [-1.282, 4.515, 4.468], [-3.839, 0.904, 4.472], [-1.279, 0.903, 4.472], [-3.842, 4.516, 4.471], [-7.667, -0.0, 4.466], [-6.389, 4.52, 4.472], [-2.559, 0.005, 4.462], [-5.112, 0.002, 4.464], [-7.665, 3.618, 4.465], [-5.116, 3.613, 4.465], [-2.561, 3.616, 4.466], [-7.667, 6.321, 5.746], [-5.111, 6.322, 5.742], [-2.561, 6.327, 5.747], [-5.114, 2.709, 5.746], [-7.663, 2.712, 5.747], [-2.559, 2.711, 5.749], [-1.281, 5.421, 5.74], [-6.387, 1.807, 5.743], [-3.836, 1.81, 5.741], [-3.834, 5.417, 5.743], [-6.389, 5.421, 5.744], [-1.278, 1.81, 5.744], [-5.109, 0.001, 6.993], [-0.002, 0.006, 6.99], [-2.55, 3.618, 6.998], [-5.107, 3.618, 6.991], [-2.554, 0.008, 6.996], [-7.66, 3.618, 7.0], [-6.386, 0.901, 7.019], [-1.274, 4.519, 7.023], [-6.385, 4.518, 7.022], [-3.834, 0.906, 7.02], [-1.279, 0.906, 7.024], [-3.828, 4.515, 7.022], [-5.104, 6.296, 8.327], [-2.555, 2.683, 8.329], [-2.55, 6.294, 8.329], [-7.659, 6.299, 8.33], [-7.665, 2.681, 8.329], [-3.827, 5.418, 8.332], [-6.383, 5.418, 8.335], [-1.276, 1.809, 8.336], [-6.389, 1.805, 8.333], [-5.112, 2.685, 8.332], [-1.27, 5.42, 8.335], [-3.833, 1.81, 8.333], [-5.11, 3.8, 9.346], [-7.662, 0.189, 9.345], [-2.553, 0.182, 9.349], [-2.552, 3.793, 9.352], [-5.106, 0.171, 9.362], [-7.666, 3.792, 9.353], [-1.276, 0.847, 9.57], [-1.277, 4.459, 9.567], [-6.384, 0.842, 9.568], [-3.833, 4.457, 9.567], [-3.829, 0.844, 9.564], [-6.385, 4.458, 9.571], [-5.121, 6.283, 12.482], [-3.187, 2.657, 12.5], [-7.056, 2.658, 12.499], [-1.288, 6.259, 12.514], [-5.122, 3.931, 13.808], [-7.038, 0.316, 13.833], [-3.206, 0.315, 13.835], [-1.29, 3.926, 13.858], [-5.124, 1.599, 15.275], [-7.032, 5.207, 15.282], [-3.216, 5.206, 15.284], [-1.291, 1.587, 15.29], [-5.127, 3.965, 16.766], [-3.213, 0.355, 16.773], [-1.294, 3.971, 16.779], [-7.04, 0.354, 16.772], [-3.214, 2.691, 18.176], [-1.297, 6.306, 18.176], [-7.045, 2.69, 18.177], [-5.13, 6.303, 18.178], [-5.132, 3.926, 19.636], [-3.215, 0.313, 19.636], [-1.301, 3.926, 19.637], [-7.05, 0.313, 19.637], [-3.218, 5.171, 21.089], [-1.302, 1.557, 21.09], [-7.051, 5.172, 21.087], [-5.134, 1.559, 21.087], [-5.137, 3.896, 22.501], [-3.221, 0.281, 22.496], [-1.302, 3.894, 22.496], [-7.05, 0.283, 22.501]]}, "structure_relaxed_in_r2scan": {"lattice_angstrom": [[0.0, 7.227, 0.0], [-7.665, 0.0, 0.0], [-1.031, -2.896, 39.487]], "species": ["Te", "Te", "Te", "Te", "Rh", "Rh", "Rh", "Rh", "Te", "Te", "Te", "Te", "N", "N", "N", "N", "N", "N", "B", "B", "B", "B", "B", "B", "B", "B", "B", "B", "N", "B", "B", "N", "N", "N", "N", "N", "N", "N", "N", "N", "N", "N", "B", "B", "B", "B", "B", "B", "B", "B", "B", "B", "B", "B", "N", "N", "N", "N", "N", "N", "B", "N", "B", "B", "N", "N", "N", "N", "B", "B", "N", "B", "N", "N", "N", "N", "N", "N", "B", "B", "B", "B", "B", "B", "N", "N", "N", "N", "N", "N", "B", "B", "B", "B", "B", "B", "N", "N", "N", "N", "N", "N", "B", "B", "B", "B", "B", "B", "N", "N", "N", "N", "N", "N", "B", "B", "B", "B", "B", "B", "N", "N", "N", "N", "N", "N", "B", "B", "B", "B", "B", "B", "N", "N", "N", "N", "N", "N", "B", "B", "B", "B", "B", "B", "N", "N", "N", "N", "N", "B", "N", "B", "B", "B", "B", "B", "N", "N", "N", "N", "N", "N", "B", "B", "B", "B", "B", "B", "B", "B", "B", "B", "B", "B", "N", "N", "N", "N", "N", "N", "N", "N", "N", "N", "N", "B", "B", "B", "B", "N", "B", "B", "B", "B", "B", "B", "B", "B", "N", "N", "N", "N", "N", "N", "Te", "Te", "Te", "Te", "Rh", "Rh", "Rh", "Rh", "Te", "Te", "Te", "Te", "Rh", "Rh", "Rh", "Rh", "Te", "Te", "Te", "Te", "Rh", "Rh", "Rh", "Rh", "Te", "Te", "Te", "Te", "Rh", "Rh", "Rh", "Rh"], "cartesian_positions_angstrom": [[-0.267, 1.978, -15.473], [-2.191, 5.59, -15.472], [-4.106, 1.971, -15.466], [-6.014, 5.586, -15.467], [-2.186, 3.266, -14.092], [-0.269, 6.88, -14.094], [-4.103, 6.875, -14.072], [-6.019, 3.262, -14.074], [-0.28, 4.538, -12.754], [-2.174, 0.925, -12.752], [-4.093, 4.53, -12.738], [-6.031, 0.917, -12.739], [-5.111, 6.273, -9.563], [-2.555, 2.666, -9.561], [-5.11, 2.66, -9.564], [-2.554, 6.268, -9.57], [-0.0, 2.653, -9.567], [-7.666, 6.279, -9.564], [-3.833, 5.6, -9.37], [-6.386, 1.986, -9.368], [-1.28, 1.993, -9.362], [-1.276, 5.606, -9.362], [-6.39, 5.613, -9.357], [-3.832, 2.0, -9.355], [-5.108, 0.017, -8.352], [-2.555, 3.63, -8.349], [-5.112, 3.628, -8.351], [-2.554, 0.014, -8.356], [-3.829, 0.894, -8.33], [0.001, 3.626, -8.354], [-0.002, 0.014, -8.351], [-3.835, 4.504, -8.328], [-1.276, 4.504, -8.33], [-1.278, 0.892, -8.328], [-6.389, 0.889, -8.326], [-6.389, 4.506, -8.333], [0.001, 6.334, -7.016], [0.0, 2.722, -7.017], [-5.11, 6.332, -7.019], [-2.554, 2.716, -7.018], [-5.111, 2.719, -7.018], [-2.557, 6.334, -7.022], [-1.278, 5.436, -7.011], [-3.833, 5.433, -7.01], [-3.834, 1.821, -7.007], [-6.388, 1.82, -7.009], [-1.275, 1.819, -7.006], [-6.387, 5.434, -7.011], [-0.003, 0.005, -5.746], [-5.112, 3.617, -5.747], [-2.556, 0.003, -5.748], [0.001, 3.621, -5.746], [-5.106, 0.004, -5.748], [-2.556, 3.618, -5.75], [-1.279, 4.522, -5.754], [-3.835, 4.521, -5.749], [-6.387, 0.904, -5.751], [-1.281, 0.909, -5.746], [-6.386, 4.525, -5.751], [-3.831, 0.911, -5.748], [-1.277, 5.419, -4.468], [-5.111, 2.711, -4.47], [-3.832, 5.422, -4.467], [-6.388, 1.806, -4.469], [-2.553, 6.324, -4.471], [-0.002, 6.325, -4.47], [-7.663, 2.712, -4.471], [-5.11, 6.325, -4.471], [-1.278, 1.812, -4.465], [-6.389, 5.423, -4.466], [-2.556, 2.714, -4.472], [-3.833, 1.81, -4.465], [-1.278, 4.517, -3.194], [-1.278, 0.903, -3.194], [-6.387, 4.517, -3.194], [-6.387, 0.903, -3.194], [-3.832, 4.517, -3.194], [-3.832, 0.903, -3.194], [0.0, 0.0, -3.194], [0.0, 3.613, -3.194], [-5.11, 0.0, -3.194], [-5.11, 3.613, -3.194], [-2.555, 0.0, -3.194], [-2.555, 3.613, -3.194], [0.0, 6.323, -1.916], [0.0, 2.71, -1.916], [-5.11, 6.323, -1.916], [-5.11, 2.71, -1.916], [-2.555, 6.323, -1.916], [-2.555, 2.71, -1.916], [-6.387, 1.807, -1.916], [-6.387, 5.42, -1.916], [-3.832, 1.807, -1.916], [-3.832, 5.42, -1.916], [-1.278, 1.807, -1.916], [-1.278, 5.42, -1.916], [-6.387, 0.903, -0.639], [-6.387, 4.517, -0.639], [-3.832, 0.903, -0.639], [-3.832, 4.517, -0.639], [-1.278, 0.903, -0.639], [-1.278, 4.517, -0.639], [-5.11, 3.613, -0.639], [-5.11, 7.227, -0.639], [-2.555, 3.613, -0.639], [-2.555, 7.227, -0.639], [0.0, 3.613, -0.639], [0.0, 7.227, -0.639], [-5.11, 2.71, 0.639], [-5.11, 6.323, 0.639], [-2.555, 2.71, 0.639], [-2.555, 6.323, 0.639], [-7.665, 2.71, 0.639], [-7.665, 6.323, 0.639], [-3.832, 5.42, 0.639], [-3.832, 1.807, 0.639], [-1.278, 5.42, 0.639], [-1.278, 1.807, 0.639], [-6.387, 5.42, 0.639], [-6.387, 1.807, 0.639], [-3.832, 4.517, 1.916], [-3.832, 0.903, 1.916], [-1.278, 4.517, 1.916], [-1.278, 0.903, 1.916], [-6.387, 4.517, 1.916], [-6.387, 0.903, 1.916], [-2.555, 0.0, 1.916], [-2.555, 3.613, 1.916], [0.0, 0.0, 1.916], [0.0, 3.613, 1.916], [-5.11, 0.0, 1.916], [-5.11, 3.613, 1.916], [-2.555, 6.323, 3.194], [-2.555, 2.71, 3.194], [0.0, 6.323, 3.194], [0.0, 2.71, 3.194], [-5.11, 6.323, 3.194], [-5.11, 2.71, 3.194], [-1.278, 1.807, 3.194], [-1.278, 5.42, 3.194], [-6.387, 1.807, 3.194], [-6.387, 5.42, 3.194], [-3.832, 1.807, 3.194], [-3.832, 5.42, 3.194], [-6.385, 0.903, 4.468], [-1.274, 4.514, 4.468], [-3.83, 0.901, 4.467], [-1.273, 0.908, 4.472], [-3.832, 4.517, 4.469], [-7.662, 0.001, 4.467], [-6.384, 4.517, 4.469], [-2.55, 0.002, 4.466], [-5.108, -0.001, 4.468], [-7.66, 3.612, 4.469], [-5.108, 3.612, 4.468], [-2.554, 3.613, 4.468], [-7.662, 6.321, 5.746], [-5.106, 6.32, 5.746], [-2.551, 6.323, 5.746], [-5.108, 2.711, 5.751], [-7.664, 2.706, 5.749], [-2.556, 2.71, 5.75], [-1.275, 5.416, 5.747], [-6.384, 1.805, 5.748], [-3.832, 1.804, 5.746], [-3.828, 5.418, 5.749], [-6.384, 5.417, 5.749], [-1.278, 1.805, 5.754], [-5.11, 0.004, 7.008], [0.0, 0.006, 7.005], [-2.555, 3.621, 7.011], [-5.111, 3.622, 7.009], [-2.558, 0.006, 7.006], [-7.668, 3.619, 7.009], [-6.386, 0.905, 7.018], [-1.278, 4.521, 7.022], [-6.391, 4.519, 7.02], [-3.835, 0.908, 7.019], [-1.279, 0.903, 7.022], [-3.832, 4.52, 7.02], [-5.111, 6.306, 8.329], [-2.561, 2.693, 8.331], [-2.552, 6.308, 8.331], [-7.667, 6.309, 8.33], [-7.664, 2.692, 8.33], [-3.831, 5.433, 8.351], [-6.389, 5.43, 8.351], [-1.28, 1.82, 8.35], [-6.389, 1.812, 8.352], [-5.114, 2.694, 8.332], [-1.277, 5.427, 8.356], [-3.837, 1.814, 8.354], [-5.11, 3.802, 9.356], [-7.667, 0.186, 9.359], [-2.555, 0.185, 9.36], [-2.557, 3.79, 9.369], [-5.11, 0.17, 9.377], [-7.666, 3.789, 9.369], [-1.279, 0.856, 9.562], [-1.279, 4.456, 9.57], [-6.388, 0.844, 9.566], [-3.833, 4.467, 9.563], [-3.833, 0.845, 9.567], [-6.388, 4.464, 9.563], [-5.134, 6.276, 12.619], [-3.2, 2.65, 12.634], [-7.07, 2.652, 12.633], [-1.303, 6.25, 12.648], [-5.134, 3.922, 13.945], [-7.051, 0.303, 13.962], [-3.218, 0.302, 13.964], [-1.303, 3.91, 13.986], [-5.135, 1.608, 15.346], [-7.044, 5.217, 15.354], [-3.225, 5.216, 15.355], [-1.301, 1.597, 15.363], [-5.135, 4.007, 16.835], [-3.221, 0.397, 16.839], [-1.301, 4.015, 16.845], [-7.047, 0.397, 16.84], [-3.217, 2.718, 18.26], [-1.302, 6.332, 18.26], [-7.051, 2.718, 18.263], [-5.134, 6.33, 18.263], [-5.133, 3.951, 19.681], [-3.215, 0.338, 19.681], [-1.303, 3.949, 19.684], [-7.054, 0.336, 19.684], [-3.217, 5.186, 21.106], [-1.302, 1.573, 21.109], [-7.051, 5.187, 21.105], [-5.134, 1.574, 21.102], [-5.135, 3.893, 22.526], [-3.22, 0.28, 22.522], [-1.301, 3.894, 22.524], [-7.048, 0.281, 22.527]]}}], "notes_on_the_results": {"notes": ["the search could add or remove atoms at the chemical potentials given, as if from a reservoir, and the interface energy includes what that gained; had the two crystals been their only source, with pure elements left over, the same cells would give 3.02 J/m², or less if those elements reacted in turn"]}, "run_times": ["structure search with the learned potential PET-MAD (236 atoms): 1,160 s on 16 vCPUs (AMD EPYC).", "r²SCAN relaxation in our DFT code (236 atoms): 302 s on 16 vCPUs (Intel Xeon).", "r²SCAN single point in our DFT code (236 atoms): 1,079 s on 16 vCPUs (Intel Xeon)."]}